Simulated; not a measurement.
{"formula": "Ag2CdSiSeS3", "space_group": "Cm", "property": "vacancy", "of": {"defect": "S vacancy", "site": ["S", "2a", 0.8676, 0, 0.6972], "charge": 0}, "method": {"name": "r²SCAN supercell, relaxed in a fixed cell", "program": "dft", "known_error": "In 25 pure metals the vacancy's energy was 0.3 eV from the measured one on average and up to 1.1 eV off, and five vacancies other than O's in compounds with a gap were 0.2 to 1.1 eV too low; no alloy or metallic compound was checked, and of magnetic compounds only two oxides, whose O vacancies were 0.3 and 0.9 eV too high."}, "notes": ["It is in a supercell of 64 atoms that repeats every 11.2 Å.", "In the compound the chemical potential of S is at most its element's, and wherever it is lower, the vacancy costs less by as much.", "Only the neutral defect was calculated, though in a crystal with a gap a charged one may cost less.", "An element's sites are numbered in the order in which the structure lists them.", "The remaining notes are on the crystal's structure and ground state.", "r²SCAN puts Cu's and Ag's filled d levels too high, so such a compound's gap is typically 0.6 to 1.1 eV too narrow, and can close."], "values": {"formation_energy_with_its_atom_put_in_its_element_eV": 2.34, "the_same_with_no_atom_moved_eV": 3.49, "element_as": "orthorhombic S₈ (space group Fddd)", "change_of_net_moment_muB": 0.0}, "structure": {"cell": {"a": 8.005, "b": 7.876, "c": 7.055, "beta": 124.02}, "sites": [["Ag", "4b", 0, 0.2284, 0], ["Cd", "2a", 0.4811, 0, 0.4862], ["Si", "2a", 0.9773, 0, 0.4823], ["Se", "2a", 0.321, 0, 0.7285], ["S", "2a", 0.8676, 0, 0.6972], ["S", "4b", 0.3756, 0.2827, 0.2621]], "relaxed_in": "r²SCAN", "starting_structure": "a calculated one from the Open Quantum Materials Database"}, "ground_state": {"method": "r²SCAN", "program": "dft", "energy_above_hull_meV_per_atom": 25, "magnetic_order": "none"}, "notes_on_the_results": {"notes": ["Of the sites that DFT relaxed, the cheapest is S1.", "Relaxing moves the nearest atoms: 1 Si by 0.29 Å inwards; 2 Ag by 1.05 Å inwards. The distances that shorten by 0.4 Å or more, to under 3.6 Å, are 1 Ag–Ag from 3.60 to 2.63 Å, 2 Ag–Si from 3.98 to 2.71 Å, 2 Ag–Cd from 4.10 to 3.09 Å and 2 Ag–S from 4.72 to 3.60 Å.", "The crystal's gap in r²SCAN is 1.22 eV, and the vacancy leaves no level deep in it, and no free electrons or holes. Its filled levels lie in the valence band or near it, so any electrons that it frees lie that low, which doesn't rule out a deep donor.", "A learned potential (PET-OMat) gave DFT its first guesses. It also pushed the atoms around this vacancy to look for other minima, and the lowest that it reached in that way led DFT to the same energy as another starting structure. From the undistorted crystal, DFT reached the same energy. Also relaxed: S2 from its first guess, at the same energy (its largest move is Ag's 1.23 Å and its shortest new contact is Ag–Ag at 2.66 Å); S2 from a pushed guess, 0.45 eV higher (its largest move is Cd's 1.17 Å and its shortest new contact is Cd–Si at 2.62 Å)."]}, "run_times": {"this_property": ["The learned potential PET-OMat, relaxations of a supercell with a vacancy (63 atoms, 2 defect positions): 67 s on 16 vCPUs (AMD EPYC).", "r²SCAN relaxation in a fixed cell, 7 runs (9 k-points): from 44 s (64 atoms, 5 steps) to 2.1 min (63 atoms, 16 steps) on 16 vCPUs (AMD EPYC), summing to 9.0 min.", "r²SCAN single point, 16 runs (63 atoms): from 30 s (9 k-points) to 76 s (9 k-points, spin-polarised) on 16 vCPUs (AMD EPYC), summing to 14 min.", "r²SCAN single point, 2 runs (8 atoms): 6 s (72 k-points) and 14 s (96 k-points) on 4 vCPUs (AMD EPYC).", "Together these used 6.4 vCPU-hours.", "Its runs, timed or not, include those on the perfect crystal, but not any shared ones behind its element's energy."]}}